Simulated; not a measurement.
{"property": "how strain changes a point defect's energies", "host": "fluorite-type NiSi2", "formula": "NiSi2", "defect": "Y on a site of Ni", "symbol": "Y_Ni", "method": "Plane-wave PAW DFT, in a supercell of 96 sites with 6×6×6 k-points, Methfessel–Paxton smearing of 0.2 eV and the defect's own symmetry, at 0 K and without vibrations, dispersion or spin–orbit coupling. It started on that site and was rattled and relaxed, and no other site was searched. PBEsol relaxed the atoms to 0.005 eV/Å without strain, and to 0.01 at each strain of the series. r²SCAN and RPBE each moved the atoms again, without strain. Each method has its own lattice and elastic constants, and its cutoff's middle is 390 eV in PBEsol, 570 eV in r²SCAN and 390 eV in RPBE. Each relaxed cell was searched for lower electronic states of that symmetry. A strained one starts from the unstrained structure and magnetic order, so another form may come lower under strain. Dipoles come from the stress less the perfect supercell's, averaged over the defect's own symmetry.", "known_error": "On about 4×4×4 k-points the main method (PBEsol, or RPBE in Fe, Co and Ni) missed 63 measured volumes of solutes and vacancies in elemental metals by just over 25% of their mean size on average, with every clear sign right, which narrowly fails a mark that was set beforehand. It was worst in iron and for both vacancies that were checked, whose contractions came out about twice the measured ones. No compound was checked. The series' departures from straight lines depend on the k-mesh, and are unsure.", "definitions": "Strain and stress are positive in tension. The conventional cell's a lies along x and its b in the plane of x and y, and tensors are listed as xx, yy, zz, yz, xz and xy. The elastic dipole is minus the formation energy's slope in the strain, with the atoms' chemical potentials fixed. The relaxation volume is that energy's slope in the pressure, where 1 Å³ is 6.24 meV/GPa. It's the crystal's change of volume at a fixed number of sites. An atom's listed neighbours are only its nearest, and may leave out bonds that are over about a tenth longer. Under biaxial strain the crystal is a film on the named plane with a free face, and under uniaxial stress a bar along the named direction with free sides, both by linear elasticity.", "notes": [], "host_crystal": {"space_group": "Fm-3m", "a_b_c_Å": {"PBEsol": [5.39, 5.39, 5.39], "r²SCAN": [5.386, 5.386, 5.386], "RPBE": [5.479, 5.479, 5.479]}, "volume_per_atom_Å3": {"PBEsol": 13.05, "r²SCAN": 13.02, "RPBE": 13.7}, "bulk_modulus_GPa": {"PBEsol": 160, "r²SCAN": 162, "RPBE": 138}, "elastic_constants_in_PBEsol_GPa": {"C11": 198, "C12": 141, "C44": 81}}, "structure_in_PBEsol": {"point_group_within_0.04_Å": "3m", "in_words": "One Y lies between the sites, with 3 Si at 2.58 Å and 4 Si at 2.82 to 2.86 Å. One Si lies between the sites, with 3 Si at 2.35 Å and 3 Ni at 2.44 Å. A site of Ni, which in the perfect crystal has 8 neighbours at a mean 2.33 Å, is empty, with 1 Si at 2.05 Å, 3 Si at 2.33 Å and 3 Si at 2.69 Å from its middle. A site of Si, which in the perfect crystal has 4 neighbours at a mean 2.33 Å, is empty, with 3 Ni at 2.46 Å from its middle. The host's other largest moves are Si by 0.37 Å, Si by 0.37 Å and Si by 0.37 Å.", "nearest_atoms_Å": ["Y -0.42 0.42 -0.42", "Si 1.20 -1.20 1.20", "Si -2.24 2.24 -2.24", "Si -2.37 -0.35 -2.37", "Si 0.35 2.37 -2.37", "Si -2.37 2.37 0.35", "Si 0.18 -3.06 0.18", "Si 3.06 -0.18 0.18", "Si 0.18 -0.18 3.06", "Ni 1.71 1.13 1.71", "Ni 1.71 -1.71 -1.13", "Ni -1.13 -1.71 1.71", "Si 0.45 2.69 0.45", "Si -2.69 -0.45 0.45", "Si 0.45 -0.45 -2.69"]}, "Bader_charges_and_volumes_in_PBEsol": "Y +1.28 e and 14.6 Å³; Si -0.12 e and 13.1 Å³; the perfect host's Ni -0.98 e and 13.4 Å³; the perfect host's Si +0.49 e and 12.9 Å³", "elastic_dipole_eV": {"PBEsol": [20.6, 20.6, 20.6, 9.3, -9.3, 9.3], "r²SCAN": [23.6, 23.6, 23.6, 8.6, -8.6, 8.6], "RPBE": [20.1, 20.1, 20.1, 8.2, -8.2, 8.2]}, "relaxation_volume_Å3": {"PBEsol": 20.6, "r²SCAN": 23.4, "RPBE": 23.4}, "slopes_of_the_formation_energy": {"meV_per_%_of_biaxial_strain": {"(0 0 1)": {"PBEsol": -118, "r²SCAN": -145, "RPBE": -117}}, "meV_per_%_of_strain_under_uniaxial_stress": {"[1 0 0]": {"PBEsol": -34, "r²SCAN": -43, "RPBE": -34}}}, "agreement_of_the_methods": "Each of the defect's volumes and slopes has 3 methods. Of the 3 that aren't close to zero, they agree on every sign, and their range is a median 19% of the largest size.", "series_in_PBEsol": {"hydrostatic_pressure": {"volume_change_%": [-1.5, 0.0, 1.5], "pressure_GPa": [2.49, 0.0, -2.32], "defect": {"change_in_formation_energy_meV": [309, 0, -308], "mean_distance_from_Y_to_its_7_nearest_Si_Å": [2.721, 2.735, 2.749]}}, "biaxial_strain_on_(0 0 1)": {"strain_%": [-2.0, -1.0, 0.0, 1.0, 2.0], "stress_GPa": [-3.0, -1.44, 0.0, 1.37, 2.76], "volume_change_per_unit_strain": 0.57, "defect": {"change_in_formation_energy_meV": [320, 145, 0, -90, -145], "mean_distance_from_Y_to_its_7_nearest_Si_Å": [2.728, 2.731, 2.735, 2.741, 2.747]}}, "uniaxial_stress_along_[1 0 0]": {"strain_%": [-1.0, 0.0, 1.0], "stress_GPa": [-0.8, 0.0, 0.81], "volume_change_per_unit_strain": 0.17, "defect": {"change_in_formation_energy_meV": [45, 0, -25], "mean_distance_from_Y_to_its_7_nearest_Si_Å": [2.734, 2.735, 2.736]}}}, "run_times": ["PBEsol relaxation, in the DFT code (96 atoms): 131 s on 16 vCPUs (Intel Xeon Platinum 8488C).", "PBEsol relaxation and search for lower states of the perfect supercell, in the DFT code (96 atoms): 55 s on 16 vCPUs (AMD EPYC).", "PBEsol relaxation and search for lower states, in the DFT code (96 atoms): 444 s on 16 vCPUs (Intel Xeon 6975P-C).", "PBEsol relaxations and searches for lower states under strain of the perfect supercell, in the DFT code, 3 runs (96 atoms): 97 to 246 s each on 16 vCPUs (AMD EPYC).", "PBEsol relaxations and searches for lower states under strain, in the DFT code (96 atoms): 933 s on 16 vCPUs (AMD EPYC).", "PBEsol relaxations and searches for lower states under strain, in the DFT code, in which at least one calculation stopped for want of memory, 2 runs (96 atoms): 285 to 1,292 s each on 16 vCPUs (AMD EPYC, Intel Xeon).", "PBEsol relaxations and searches for lower states under strain, in the DFT code, 2 runs (96 atoms): 1,199 to 3,280 s each on 32 vCPUs (Intel Xeon).", "r²SCAN relaxation and search for lower states of the perfect supercell, in the DFT code (96 atoms): 91 s on 16 vCPUs (AMD EPYC).", "r²SCAN relaxation and search for lower states, in the DFT code (96 atoms): 1,049 s on 16 vCPUs (Intel Xeon).", "RPBE relaxation and search for lower states of the perfect supercell, in the DFT code (96 atoms): 55 s on 16 vCPUs (AMD EPYC).", "RPBE relaxation and search for lower states, in the DFT code (96 atoms): 513 s on 16 vCPUs (Intel Xeon)."]}